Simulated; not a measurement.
{"title": "A matched pair for the selective deposition of Ru: Ru(EtCp)₂, with OctPO₃H₂ as the inhibitor, on Cu(111) and on SiOCH", "precursor": "Ru(EtCp)₂ [bis(ethylcyclopentadienyl)ruthenium]", "inhibitor": "OctPO₃H₂ [octylphosphonic acid]", "co-reactant": "H₂ [hydrogen]", "series": ["Selective deposition: Ru(EtCp)₂ [bis(ethylcyclopentadienyl)ruthenium], after each inhibitor, on two surfaces. The first is bare Cu(111), and the second is methylated amorphous SiO₂ (a model of SiOCH), with 2.8 Si–CH₃ and 1.4 OH per nm²"], "method": "Plane-wave PAW DFT, on periodic slabs. Learned potentials quenched any glass and proposed the poses and paths, and r²SCAN+rVV10 refined the lowest, so it gives the structures, bond lengths and charges. The other functionals' energies are single points on those structures, with hybrids only where the slab has a gap. A lower pose or path may exist, and only a few sorts of first reaction were searched. On a layer those were up to three sorts at what is left of the surface, and one attack on the inhibitor.", "known_errors": "Such calculations failed our test of whether they predict a measured selectivity. A kinetic rule, which we fixed beforehand, turned their energies into a call of growth on one surface, on the other, or with no selectivity. It was right for 22 of 50 published cases (44%), where always saying “no selectivity” is right for 25. Of the 25 selective cases it got 6 and had 3 backwards, and it called 9 of the other 25 selective. Where all the functionals agreed it was right for 19 of 38. On 24 further cases it got 11, as does that same guess. This tests the slabs, the energies and that rule together, and says nothing of any one energy's accuracy. The simpler comparisons of rates that are given here weren't tested themselves, and neither they nor the methods' agreement should be read as a forecast of whether or where a film grows. Each surface is one small, ideal patch, which is taken to stay as it is. A rate is that of the most reactive site that was found, however scarce, so a face with few such sites can seem as reactive as one with many. Steps, grain boundaries, dirt, later reactions, the precursor's decomposition in the gas and the growth of nuclei are left out, so a ratio of first steps' rates isn't a film's selectivity. This method's transition states missed our check against measurements: r²SCAN+rVV10 put 18 of 19, mostly of small molecules on silicon and metals, lower against the gas than experiments do, and was off by 0.38 eV on average (76% of their mean size, or 3.7 decades in a rate at 250 °C), and rev-vdW-DF2 by 0.30 eV (59%). A second check judged r²SCAN+rVV10's mean errors by pass marks that we fixed beforehand. Its measurements are mostly of small molecules, and its desorptions mostly of weakly bound ones, near 200 K. The 55 free-energy barriers to desorption from metals were 22% off, mostly too high, which passes, but is no better than guessing one value for all (rev-vdW-DF2 was 30% off, mostly too low, and misses). Without Au and Ag r²SCAN+rVV10's error is 32%, which would miss. The 31 on bare oxides and graphite were 18% off, which passes (rev-vdW-DF2 was 29% off, and misses). The 20 prefactors of desorption were 1.5 decades off, mostly too high, which only just passes, but is no better than guessing one value for all. The 16 free-energy barriers to a first reaction on metals were 26% off, mostly too low, which misses (rev-vdW-DF2 was 26% off, mostly too low, and misses). The 14 free-energy barriers to a layer's decomposition on metals were 51% off, mostly too high, which misses, and is no better than guessing one value for all (rev-vdW-DF2 was 50% off, and misses). The worst was four times too high, in a perfect layer that left its fragments no free site, and 3 more layers gave no value. The 10 chances that a precursor reacts at a collision were 4.2 decades off, too high in 8, which misses, and is no better than guessing one value for all (rev-vdW-DF2 was 4.0 decades off, too high in 8, and misses). About half of those references are our estimates from the dose that saturates a face, whereas the calculation is for its best site. The 12 chances that H₂ or CH₄ reacts at a collision with a metal were 1.6 decades off, too high in 12, which passes (rev-vdW-DF2 was 1.0 decades off, too high in 10, and passes). The 43 full layers' densities were 27% off, which misses. On metals the outcome was right for 42 of 43 molecules that react on heating, and 18 of 27 that leave whole, which misses. Another 5 of its slowest cases hadn't ended. No rate was checked for a precursor of Mo, Ru or Hf, on a native oxide, or for any precursor on a layer. The SiOCH slab may not be in its lowest form. ", "definitions": "Energies are electronic ones, in eV, with no zero-point term. A binding energy, a top and a reaction energy count from the surface and the molecule apart, and are negative where they lie lower. A reaction's top is its highest saddle, or what stands in for one, and its products may lie higher still. Its barrier is that top above the whole molecule's bound state, as it's given. No barrier was searched between that state and the gas or a path's start, so the desorption barrier is taken as the binding's size. A reaction's values are those of the site where its path was followed, and its product may lie lower at another. A table of the fastest reaction's rates takes each method's own fastest at each temperature. But on a layer each reaction's way in from the gas was followed too, and gives the top where it's the harder step. A layer's loss counts from the intact layer, with any co-reactant apart. It's that of one of the better-held molecules, so a weaker one may go sooner, and the last ones later. A method that has no value for it is given r²SCAN+rVV10's in the fates. Those and the uptakes are a freshly dosed layer's, before any co-reactant. A star marks what is bound to the surface, and ·H a molecule or ligand that has taken up a hydrogen.", "rates": {"about": "Rates are by transition-state theory, from each named method's energies on r²SCAN+rVV10's structures, with a value for each temperature. The spread is the range of the methods' logarithms. rev-vdW-DF2 and optB88-vdW are close kin, so their agreement shows little. Gases are ideal, with their translation, rigid rotation, symmetry number and spin. Calculated vibrations are r²SCAN+rVV10's harmonic ones, of the whole molecule and of the surface's light atoms that it engages. A small imaginary one counts as real, and any under 50 cm⁻¹ is raised to that. Estimated vibrations come from a rule of ours, which turns a gas's rigid motions into soft vibrations and is fitted to calculated ones, so their prefactors are only typical ones. On 919 calculated states, most of them outside that fit, it misses the free energy's thermal part by 12% on average (about 13-fold in a rate at 280 °C), and by far more with bulky ligands, so it's shifted to match a like calculated state where there is one. For a bulky precursor that is bonded or reacting on an insulator's layer, that shift instead comes from fits of ours to how tightly its structure is held, made on about 4,000 calculated states. With each face left out in turn, they miss those states' thermal part by 5% on average (about threefold in a rate at 250 °C). They're less sure in the most crowded states, and at a top that is no saddle. On a conductor's layer the same fits are used, and are less sure, since they were made on insulators. They're corrected there by half of their mean miss on the clean face, for that precursor or else for others. Every site is taken to cover 0.2 nm², to match the calculated one, to ignore its neighbours and to trap each molecule that strikes it while it's empty. Desorption follows from that by detailed balance. “At once” marks a constant over kT/h, about 10¹³ s⁻¹, where this theory fails and no spread is given. A reaction's rate is how fast an unreacted site is converted for good, if that were its only reaction. A product can fall back until its by-product leaves, or until a further step uses it up, which is assumed to take a second. Only the time that a site spends unreacted is counted, so a rate can exceed that step's. A layer's group that leaves as a molecule counts as lost only once it's in the gas. An H atom that splits off an arriving molecule on a metal is assumed not to return. The rate includes the wait for a molecule, so it can't exceed the collisions, and methods that all reach that limit may still differ on the barrier. Tunnelling, other conformers and a weakly bound molecule's free gliding are left out, so the spread isn't the whole error. These are single steps on an ideal face, and not rates of growth.", "celsius": [150, 250, 350], "pressures_Pa": {"precursor": 10, "inhibitor": 100, "co-reactant": 100}}, "surfaces": {"Cu(111)": {"is": "bare Cu(111)", "work_function_eV": {"r²SCAN+rVV10": 4.93}}, "SiOCH": {"is": "methylated amorphous SiO₂ (a model of SiOCH), with 2.8 Si–CH₃ and 1.4 OH per nm²", "note": "This is one patch of 1.5 nm² of one glass, whose sites differ from each other and from other patches'. It has strained small rings, and hollows about 5 Å deep. Its methyls are all on top, where a real low-k film also has them inside, and often pores.", "slab's_band_edges_from_the_vacuum_eV": {"r²SCAN+rVV10": {"highest_filled": -7.73, "lowest_empty": -1.43}, "HSE06-D3(BJ)": {"highest_filled": -8.57, "lowest_empty": -1.24}}}}, "precursor_on_the_clean_surfaces": {"Cu(111)": {"cell": "0.88 nm², 64 atoms before the gas, 4×4 k-points and 510 eV", "whole_molecule": {"held_by": "no bond or hydrogen bond, going by distances", "shortest_distances_Å": {"its H to the face's Cu": 2.29}, "bader_charge_of_the_bound_molecule_e": -0.06, "binding_energy_eV": {"r²SCAN+rVV10": -1.11, "rev-vdW-DF2": -0.88, "optB88-vdW": -1.16, "spread": "0.28 eV (25%)"}, "vibrations": "calculated", "desorption": {"log10_prefactor_per_second_at_250_C": 16.8, "log10_rate_constant_per_second": {"r²SCAN+rVV10": [4.1, 6.6, 8.2], "rev-vdW-DF2": [6.8, 8.8, 10.0], "optB88-vdW": [3.6, 6.1, 7.8], "spread": [3.2, 2.7, 2.2]}}}, "fastest_reaction_by_r²SCAN+rVV10_at_250_C": {"equation": "Ru(EtCp)₂ → C₁₄H₁₇Ru* + H*, by C–H scission", "doubts": ["Some of these results are doubtful; see the notes after them."], "sort": "scission of one of its C–H bonds", "lengths_at_its_top_Å": {"C–H, parting": 1.61}, "bader_charge_of_the_gas's_atoms_at_its_end_e": -0.65, "reaction_energy_eV": {"r²SCAN+rVV10": -1.02, "rev-vdW-DF2": -0.47, "optB88-vdW": -0.62, "spread": "0.55 eV (54%)"}, "vibrations": "calculated and estimated", "log10_prefactor_per_second_at_250_C": 12.4, "notes_on_the_results": {"doubts": ["By r²SCAN+rVV10 at 250 °C its H could return within a second, so its rate holds only if that H is carried off.", "On its path the molecule comes near its periodic image, so the values include that contact."]}}, "other_reactions": [{"equation": "Ru(EtCp)₂ → Ru(EtCp)* + EtCp*", "doubts": ["Its top is the highest structure on the lowest way through all that DFT's search calculated, and may be no true saddle.", "Some of these results are doubtful; see the notes after them."], "r²SCAN+rVV10": {"reaction_energy_eV": -0.8}, "notes_on_the_results": {"doubts": ["At 250 °C its product mostly falls back.", "On its path the molecule comes near its periodic image, so the values include that contact."]}}]}, "SiOCH": {"cell": "1.45 nm², 109 atoms before the gas, 1×1 k-points and 540 eV", "whole_molecule": {"held_by": "no bond or hydrogen bond, going by distances", "shortest_distances_Å": {"its C to the face's H": 2.1}, "bader_charge_of_the_bound_molecule_e": 0.03, "binding_energy_eV": {"r²SCAN+rVV10": -0.84, "rev-vdW-DF2": -0.77, "optB88-vdW": -1.1, "HSE06-D3(BJ)": -0.97, "ωB97M-V": -0.9, "spread": "0.33 eV (39%)"}, "vibrations": "calculated", "desorption": {"log10_prefactor_per_second_at_250_C": 17.3, "log10_rate_constant_per_second": {"r²SCAN+rVV10": [8.6, 10.3, 11.4], "rev-vdW-DF2": [9.3, 10.9, 11.9], "optB88-vdW": [5.5, 7.8, 9.3], "HSE06-D3(BJ)": [7.0, 9.0, 10.3], "ωB97M-V": [7.8, 9.6, 10.8], "spread": [3.8, 3.1, 2.6]}}}, "fastest_reaction_by_r²SCAN+rVV10_at_250_C": {"equation": "O–H* + Ru(EtCp)₂ → O–Ru(EtCp)* + EtCpH", "doubts": ["Some of these results are doubtful; see the notes after them."], "sort": "exchange of its EtCp with the face's O–H", "lengths_at_its_top_Å": {"O–H, parting": 1.24, "H–C, forming": 1.35, "Ru–O, forming": 2.17}, "reaction_energy_with_the_by_product_in_the_gas_eV": {"r²SCAN+rVV10": 1.98, "rev-vdW-DF2": 1.89, "optB88-vdW": 1.57, "HSE06-D3(BJ)": 1.96, "ωB97M-V": 2.02, "spread": "0.45 eV (23%)"}, "desorption_barrier_of_the_by_product_eV": {"r²SCAN+rVV10": 1.73, "rev-vdW-DF2": 1.62, "optB88-vdW": 1.71, "HSE06-D3(BJ)": 1.57, "ωB97M-V": 1.57, "spread": "0.16 eV (9%)"}, "vibrations": "calculated", "log10_prefactor_per_second_at_250_C": 12.2, "notes_on_the_results": {"doubts": ["A stretch of its way has no located saddle, and a higher one may lie there."]}}}}, "inhibitor_on_the_clean_surfaces": {"Cu(111)": {"cell": "1.48 nm², 108 atoms before the gas, 3×3 k-points and 540 eV", "doubts": ["Some of these results are doubtful; see the notes after them."], "whole_molecule": {"held_by": "1 bond between its O and the face's Cu", "shortest_distances_Å": {"its O to the face's Cu": 2.02}, "bader_charge_of_the_bound_molecule_e": -0.09, "binding_energy_eV": {"r²SCAN+rVV10": -1.86, "rev-vdW-DF2": -1.43, "optB88-vdW": -1.69, "spread": "0.43 eV (23%)"}, "vibrations": "calculated", "desorption": {"log10_prefactor_per_second_at_250_C": 20.1, "log10_rate_constant_per_second": {"r²SCAN+rVV10": [-1.8, 2.4, 5.3], "rev-vdW-DF2": [3.3, 6.6, 8.7], "optB88-vdW": [0.3, 4.1, 6.7], "spread": [5.1, 4.2, 3.4]}}}, "fastest_reaction_by_r²SCAN+rVV10_at_250_C": {"equation": "OctPO₃H₂ → C₈H₁₈O₃P* + H*, by O–H scission", "doubts": ["Some of these results are doubtful; see the notes after them."], "sort": "scission of its O–H bond", "lengths_at_its_top_Å": {"O–H, parting": 1.39}, "bader_charge_of_the_gas's_atoms_at_its_end_e": -1.04, "vibrations": "calculated", "log10_prefactor_per_second_at_250_C": 13.4, "notes_on_the_results": {"doubts": ["By r²SCAN+rVV10 at 250 °C its H could return within a second, so its rate holds only if that H is carried off.", "On its path the molecule comes near its periodic image, so the values include that contact.", "Its reaction energy is that of a lower form of the product, to which no way was calculated."]}}, "other_reactions": [{"equation": "OctPO₃H₂ → C₈H₁₈O₃P* + H*, by C–H scission", "doubts": ["Some of these results are doubtful; see the notes after them."], "notes_on_the_results": {"doubts": ["On its path the molecule comes near its periodic image, so the values include that contact."]}}], "notes_on_the_results": {"doubts": ["The bound molecule comes within 2.1 Å of its periodic image, so its energy includes that contact."]}}, "SiOCH": {"cell": "2.90 nm², 218 atoms before the gas, 1×1 k-points and 540 eV", "whole_molecule": {"held_by": "1 hydrogen bond between its O and the face's H and 2 hydrogen bonds between its H and the face's O", "shortest_distances_Å": {"its O to the face's H": 1.67, "its H to the face's O": 1.79}, "bader_charge_of_the_bound_molecule_e": 0.0, "binding_energy_eV": {"r²SCAN+rVV10": -1.48, "rev-vdW-DF2": -1.38, "optB88-vdW": -1.74, "HSE06-D3(BJ)": -1.61, "ωB97M-V": -1.52, "spread": "0.36 eV (24%)"}, "vibrations": "calculated", "desorption": {"log10_prefactor_per_second_at_250_C": 20.8, "log10_rate_constant_per_second": {"r²SCAN+rVV10": [4.2, 7.4, 9.6], "rev-vdW-DF2": [5.4, 8.4, 10.4], "optB88-vdW": [1.2, 5.0, 7.5], "HSE06-D3(BJ)": [2.7, 6.1, 8.5], "ωB97M-V": [3.8, 7.1, 9.3], "spread": [4.2, 3.4, 2.9]}}}, "fastest_reaction_by_r²SCAN+rVV10_at_250_C": {"equation": "OH* + OctPO₃H₂ → C₈H₁₈O₃P* + H₂O", "sort": "condensation of its O–H with the face's O–H group", "lengths_at_its_top_Å": {"O–H, parting": 1.61, "Si–O, parting": 2.24, "H–O, forming": 1.0, "Si–O, forming": 1.68}, "reaction_energy_with_the_by_product_in_the_gas_eV": {"r²SCAN+rVV10": -0.49, "rev-vdW-DF2": -0.42, "optB88-vdW": -0.69, "HSE06-D3(BJ)": -0.61, "ωB97M-V": -0.59, "spread": "0.27 eV (55%)"}, "desorption_barrier_of_the_by_product_eV": {"r²SCAN+rVV10": 0.52, "rev-vdW-DF2": 0.45, "optB88-vdW": 0.52, "HSE06-D3(BJ)": 0.47, "ωB97M-V": 0.49, "spread": "0.07 eV (13%)"}, "vibrations": "calculated", "log10_prefactor_per_second_at_250_C": 11.6}, "other_reactions": [{"equation": "OctPO₃H₂ → C₈H₁₈O₃P* + H*, by O–H scission, opening one of the face's Si–O bonds", "doubts": ["Some of these results are doubtful; see the notes after them."], "notes_on_the_results": {"doubts": ["At 250 °C its product mostly falls back.", "Its reaction energy is that of a lower form of the product, to which no way was calculated."]}}]}}, "inhibitor_layers": {"Cu(111)": {"form": "a layer of PC₈H₁₈O₃ from OctPO₃H₂, held by O–Cu bonds (OctPO₃H₂ → PC₈H₁₈O₃* + ½ H₂)", "molecules_in_the_cell": 8, "molecules_per_nm2": 5.4, "height_Å": 13.2, "bonds_to_the_face": {"O–Cu": {"for_each_molecule": 2.2, "mean_Å": 2.08}}, "share_of_the_face_hidden_from_above": 1.0, "widest_opening_from_above_Å": 0.0, "widest_opening_with_one_missing_Å": 0.4, "energy_of_adding_the_first_eV": {"r²SCAN+rVV10": -1.92, "rev-vdW-DF2": -1.31, "optB88-vdW": -1.59, "spread": "0.61 eV (32%)"}, "loss_by_heat": {"equation": "2 PC₈H₁₈O₃* → PC₈H₁₈O₂* + PC₈H₁₇O₃* + HO*", "doubts": ["An acid's layer on a metal may also decompose by C–H scission, which wasn't searched, and so may go far sooner than this.", "Some of these results are doubtful; see the notes after them."], "reaction_energy_eV": {"r²SCAN+rVV10": 2.03, "rev-vdW-DF2": 2.17, "optB88-vdW": 2.22, "spread": "0.19 eV (9%)"}, "vibrations": "calculated and estimated", "log10_rate_of_crossing_its_top_per_molecule_per_second": {"r²SCAN+rVV10": [-17.4, -11.5, -7.5], "rev-vdW-DF2": [-17.2, -11.3, -7.4], "optB88-vdW": [-18.2, -12.2, -8.1], "spread": [1.0, 0.9, 0.7]}, "notes_on_the_results": {"doubts": ["By r²SCAN+rVV10 at 250 °C its product mostly falls back, so its rate of crossing is an upper limit on its decomposing by this path.", "In 2 PC₈H₁₈O₃* → PC₈H₁₈O₂* + PC₈H₁₇O₃* + HO* nothing was followed to the gas. Its products lie where the path ended, which may be far above their lowest places. So the molecule may decompose nearly as fast as it crosses that top.", "At the top of C₈H₁₈O₃P* → C₈H₁₇* + HO₃P* one of the face's Cu atoms is pulled 2.3 Å out of it. The top's energy includes that, so it isn't the reaction's on a flat face."]}}, "loss_by_H₂": {"equation": "C₈H₁₈O₃P* + H₂ → OctPO₃H₂ + H*", "doubts": ["Some of these results are doubtful; see the notes after them."], "reaction_energy_with_the_by_product_in_the_gas_eV": {"r²SCAN+rVV10": 1.65, "rev-vdW-DF2": 1.17, "optB88-vdW": 1.86, "spread": "0.69 eV (42%)"}, "vibrations": "calculated", "log10_rate_per_molecule_per_second": {"r²SCAN+rVV10": [-7.5, -5.2, -3.8], "rev-vdW-DF2": [-8.0, -5.8, -4.3], "optB88-vdW": [-9.6, -6.5, -4.9], "spread": [2.1, 1.3, 1.1]}, "notes_on_the_results": {"doubts": ["This is of H₂'s binding. No bound state of the whole molecule was found.", "The layer is crowded, in that its weakest molecule gains 0.4 eV less than a lone one in r²SCAN+rVV10. Any one molecule's loss can relieve that, so a fast loss may only thin the layer."]}}}, "SiOCH": {"form": "a layer of PC₈H₁₈O₃ from OctPO₃H₂, held by O–Si bonds, in place of some of the face's OH (OctPO₃H₂ + OH* → PC₈H₁₈O₃* + H₂O)", "doubts": ["Some of these results are doubtful; see the notes after them."], "molecules_in_the_cell": 1, "molecules_per_nm2": 0.7, "height_Å": 3.7, "bonds_to_the_face": {"O–Si": {"for_each_molecule": 1.0, "mean_Å": 1.63}}, "share_of_the_face_hidden_from_above": 0.41, "widest_opening_from_above_Å": 6.8, "face's_protons_left_in_the_cell": {"O–H": 1}, "energy_of_adding_the_first_eV": {"r²SCAN+rVV10": -0.68, "rev-vdW-DF2": -0.6, "optB88-vdW": -0.91, "HSE06-D3(BJ)": -0.8, "ωB97M-V": -0.79, "spread": "0.31 eV (46%)"}, "loss_by_H₂": {"equation": "C₈H₁₈O₃P* + H₂ → OctPO₃H₂ + H*", "doubts": ["Some of these results are doubtful; see the notes after them."], "reaction_energy_with_the_by_product_in_the_gas_eV": {"r²SCAN+rVV10": 1.77, "rev-vdW-DF2": 1.59, "optB88-vdW": 1.95, "HSE06-D3(BJ)": 1.75, "ωB97M-V": 1.81, "spread": "0.36 eV (20%)"}, "vibrations": "calculated", "log10_rate_per_molecule_per_second": {"r²SCAN+rVV10": [-13.8, -10.5, -8.2], "rev-vdW-DF2": [-13.2, -9.9, -7.7], "optB88-vdW": [-14.1, -10.7, -8.4], "HSE06-D3(BJ)": [-12.9, -9.7, -7.5], "ωB97M-V": [-15.4, -11.8, -9.3], "spread": [2.5, 2.1, 1.8]}, "notes_on_the_results": {"doubts": ["On its path the molecule comes near its periodic image, so the values include that contact."]}}, "notes_on_the_results": {"doubts": ["The layer that we call full hides 41% of the face, not counting the face's own groups, and has an opening 6.8 Å wide. Molecules in another form might fill that."]}}}, "precursor_on_a_full_layer": {"Cu(111)": {"cell": "1.48 nm², with 348 atoms in the slab and its layer, 2×2 k-points and a cutoff of 540 eV", "whole_molecule": {"held_by": "no bond or hydrogen bond, going by distances", "shortest_distances_Å": {"its H to an inhibitor's H": 2.27}, "height_of_its_Ru_above_the_undisturbed_layer's_highest_heavy_atom_Å": 3.3, "bader_charge_of_the_bound_molecule_e": 0.01, "binding_energy_eV": {"r²SCAN+rVV10": -0.49, "rev-vdW-DF2": -0.42, "optB88-vdW": -0.64, "spread": "0.22 eV (45%)"}, "vibrations": "estimated", "desorption": {"log10_rate_constant_per_second": {"r²SCAN+rVV10": ["at once", "at once", "at once"], "rev-vdW-DF2": ["at once", "at once", "at once"], "optB88-vdW": [12.0, "at once", "at once"]}}}}, "SiOCH": {"cell": "1.45 nm², with 137 atoms in the slab and its layer, 1×1 k-points and a cutoff of 540 eV", "whole_molecule": {"held_by": "no bond or hydrogen bond, going by distances", "shortest_distances_Å": {"its H to the face's O": 2.28}, "height_of_its_Ru_above_the_undisturbed_layer's_highest_heavy_atom_Å": -0.3, "bader_charge_of_the_bound_molecule_e": 0.0, "binding_energy_eV": {"r²SCAN+rVV10": -0.89, "rev-vdW-DF2": -0.82, "optB88-vdW": -1.2, "HSE06-D3(BJ)": -1.01, "ωB97M-V": -1.03, "spread": "0.38 eV (43%)"}, "vibrations": "estimated", "desorption": {"log10_prefactor_per_second_at_250_C": 18.2, "log10_rate_constant_per_second": {"r²SCAN+rVV10": [8.9, 10.7, 11.9], "rev-vdW-DF2": [9.8, 11.4, 12.5], "optB88-vdW": [5.3, 7.8, 9.4], "HSE06-D3(BJ)": [7.5, 9.6, 11.0], "ωB97M-V": [7.3, 9.4, 10.8], "spread": [4.5, 3.6, 3.1]}}}, "fastest_reaction_by_r²SCAN+rVV10_at_250_C": {"equation": "[C₈H₁₇O₃P]H* + Ru(EtCp)₂ → [C₈H₁₇O₃P]Ru(EtCp)* + EtCpH, where the inhibitor's group is in square brackets", "doubts": ["Some of these results are doubtful; see the notes after them."], "sort": "an attack at the inhibitor's own O–H, with the precursor bonding to that group's free O", "lengths_at_its_top_Å": {"O–H, parting": 1.18, "H–C, forming": 1.45, "Ru–O, forming": 2.22}, "reaction_energy_with_the_by_product_in_the_gas_eV": {"r²SCAN+rVV10": 1.96, "rev-vdW-DF2": 1.9, "optB88-vdW": 1.7, "HSE06-D3(BJ)": 1.95, "ωB97M-V": 2.03, "spread": "0.33 eV (17%)"}, "desorption_barrier_of_the_by_product_eV": {"r²SCAN+rVV10": 1.79, "rev-vdW-DF2": 1.72, "optB88-vdW": 1.89, "HSE06-D3(BJ)": 1.59, "ωB97M-V": 1.66, "spread": "0.30 eV (17%)"}, "vibrations": "estimated", "log10_prefactor_per_second_at_250_C": 12.9, "notes_on_the_results": {"doubts": ["Its saddle wasn't followed down to the reactants and the products."]}}, "other_reactions": [{"equation": "O–H* + Ru(EtCp)₂ → O–Ru(EtCp)* + EtCpH", "r²SCAN+rVV10": {"reaction_energy_with_the_by_product_in_the_gas_eV": 2.33}}]}}, "precursor_on_a_layer_with_one_molecule_missing": {"Cu(111)": {"cell": "1.48 nm², with 318 atoms in the slab and its layer, 2×2 k-points and a cutoff of 540 eV", "whole_molecule": {"held_by": "no bond or hydrogen bond, going by distances", "shortest_distances_Å": {"its Ru to an inhibitor's H": 3.1}, "height_of_its_Ru_above_the_undisturbed_layer's_highest_heavy_atom_Å": 2.8, "bader_charge_of_the_bound_molecule_e": 0.02, "binding_energy_eV": {"r²SCAN+rVV10": -0.51, "rev-vdW-DF2": -0.42, "optB88-vdW": -0.65, "spread": "0.23 eV (45%)"}, "vibrations": "estimated", "desorption": {"log10_rate_constant_per_second": {"r²SCAN+rVV10": ["at once", "at once", "at once"], "rev-vdW-DF2": ["at once", "at once", "at once"], "optB88-vdW": [11.8, "at once", "at once"]}}}, "notes_on_the_results": {"doubts": ["The search met a form of the layer that lies 0.40 eV below the one that it was given, and its energies count from that."]}}, "SiOCH": "The cell holds one molecule, so this is the clean surface."}, "comparison": {"about": "These are calculated steps on ideal slabs, and no forecast of whether or where a film grows, even where the methods agree. A rule that we built on such steps called 22 of 50 published cases of selective deposition rightly (44%), where always saying “no selectivity” gets 25. What follows comes from the same states as the rates above. The precursor's uptake is how often an empty site gains it for at least a second. Where the bound molecule stays that long, every collision is assumed to count, less any that a calculated saddle before that state turns back. Otherwise it's the collisions times the chance of its likeliest reaction that leaves its central atom there. It has a range where a product can fall back or carry that atom off, or where the whole molecule, if it ignored its neighbours, would fill most sites but leaves within a second, as the further step that uses that state up takes a second or no time. Where r²SCAN+rVV10 has a by-product leave within that second, its calculated exit is the further step, and gives no range. By our own criterion the inhibitor stays where a lone molecule takes the layer's form within 100 s at 100 Pa, and then can't return to the gas within a second. A form that loses an H to a metal, or an acidic one to a bare metallic nitride's N or a metal's adsorbed O (whose hop to the metal is assumed), stays instead unless it's over 0.2 eV uphill in free energy, with that H adsorbed or gone as H₂ at 0.1 Pa, and always where we lack the H's energy. The layer is then taken to be complete, unless heat removes one of its molecules, or takes one over the top of a scission on a metal (other than a β hydrogen's), within a second, which may only thin it, and the precursor then has no rate. Nor has it where a form that wouldn't last crosses such a top, or loses one of two fragments other than H, sooner than it returns to the gas. Otherwise, where no form stays the surface is taken to be clean, though a few molecules may still break there, and where only another form does, whose layer wasn't calculated, the precursor has no rate. A layer is full by our own cut-off on what a further molecule gains, and a missing molecule's site is as it was before the inhibitor came. Further bonds, cross-links and reactions of a molecule's leftover ligands are left out, and only a few sorts of loss were searched. A form that has given off a by-product is assumed not to return, though on a hydroxylated oxide it might, by taking a neighbouring OH's proton.", "the_inhibitor's_fate": {"Cu(111)": {"note": "These leave out a possible way of decomposing, which wasn't searched.", "r²SCAN+rVV10": ["stays", "stays", "stays"], "rev-vdW-DF2": ["stays", "stays", "stays"], "optB88-vdW": ["stays", "stays", "stays"]}, "SiOCH": {"note": "These leave out its decomposition, which has no calculated rate.", "r²SCAN+rVV10": ["stays", "stays", "stays"], "rev-vdW-DF2": ["stays", "stays", "stays"], "optB88-vdW": ["stays", "stays", "stays"], "HSE06-D3(BJ)": ["stays", "stays", "stays"], "ωB97M-V": ["stays", "stays", "stays"]}}, "log10_of_the_precursor's_uptake_on_Cu(111)_over_that_on_SiOCH": {"without the inhibitor": {"r²SCAN+rVV10": ["16.4 to 22.8", 15.8, 12.6], "rev-vdW-DF2": ["12.1 to 15.0", 11.2, 8.9], "optB88-vdW": ["9.4 to 18.1", 9.8, 7.6], "spread": [7.8, 6.0, 5.0]}}, "at_250_C": {"the inhibitor": "By r²SCAN+rVV10, on Cu(111) the inhibitor stays, and on SiOCH it stays. On Cu(111) the layer may decompose far sooner than calculated, by a scission that wasn't searched. On SiOCH the layer that we call full hides only 41% of the face, not counting any groups of the face's own. On SiOCH no rate is given for the layer's loss by heat.", "without the inhibitor": "By r²SCAN+rVV10, on Cu(111) the precursor is taken up by reacting (Ru(EtCp)₂ → C₁₄H₁₇Ru* + H*, by C–H scission), at about 10^1 s⁻¹. On Cu(111) that holds only if the H that it loses doesn't return. On SiOCH the precursor is taken up by reacting (O–H* + Ru(EtCp)₂ → O–Ru(EtCp)* + EtCpH), at under 10^-10 s⁻¹. On SiOCH part of that reaction's way has no calculated top, so the rate may be too high. Its calculated uptake is at least tenfold faster on Cu(111) by all 3 methods."}}, "run_times": {"about": "Measured hours of all the calculations that this pair draws on, most of which other records share. A card is a GPU.", "programs": ["dft", "dft", "PET-MAD-S 1.6.0", "dft-python", "simple-dftd3 1.7"], "r²SCAN+rVV10": {"core_hours": 4290.45, "card_hours": 0.04}, "rev-vdW-DF2": {"core_hours": 431.88}, "optB88-vdW": {"core_hours": 395.35}, "HSE06-D3(BJ)": {"core_hours": 98.79, "card_hours": 0.03}, "ωB97M-V": {"core_hours": 365.11, "card_hours": 0.08}, "searches, and other runs": {"core_hours": 1577.19, "card_hours": 0.28}}}